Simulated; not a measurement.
{"formula": "Ir2Ga", "space_group": "Cmc2_1", "property": "optical response and colour of a metal", "method": {"name": "r²SCAN", "program": "dft", "known_error": "In our tests on 21 metals, its reflectance near 633 nm missed the measured one by 4 percentage points in the median, but by 19 to 28 in copper, TiN and AuAl₂, and in an earlier test by 38 in VN."}, "notes": ["The spectrum is that of independent particles, without local fields or spin–orbit coupling. The free electrons' damping isn't calculated, but taken as 0.1 eV. The transitions between bands are smeared by 0.1 eV, and their lifetimes, which would smooth peaks and dips, are left out.", "A reflectance is a flat surface's at normal incidence, and the colour is that of its mirror reflection in daylight. They and ε are means over polarisations. The film is free-standing and has that mean ε, and the sunlight is AM1.5G. The sphere is far smaller than the wavelength, and a value for a range is a mean over photon energy.", "The lowest plasmon is taken as the first energy at which ε₁ rises through zero with an ε₂ under 2, or under 5 if that zero is sharp. The strongest peak of energy loss can lie far higher. Over 8 eV ε₁ often grazes zero, so the plasmon can be many eV wide, and another zero could have counted. Its energy hasn't been tested against measurement."], "caution": "The crystal's structure or ground state is in some doubt; see the notes after the results.", "structure": {"cell": {"a": 2.812, "b": 12.971, "c": 4.652}, "sites": [["Ir", "4a", 0, 0.0762, 0], ["Ir", "4a", 0, 0.2578, 0.2974], ["Ga", "4a", 0, 0.4111, 0.9682]], "relaxed_in": "r²SCAN", "starting_structure": "a calculated one from the Alexandria database"}, "values": {"unscreened_plasma_energy_of_free_electrons_eV": 4.17, "least_unscreened_plasma_energy_over_polarisations_eV": 3.25, "polarisation_of_plasmon_and_onset": "along a", "lowest_plasmon_eV": 14.83, "interband_onset_eV": null, "reflectance_percent": {"450 nm": 57, "550 nm": 61, "633 nm": 62, "650 nm": 61}, "permittivity_at_633_nm": {"ε1": 1.2, "ε2": 34}, "interband_ε2": {"0.5 eV": 35, "0.75 eV": 57, "1 eV": 37, "1.25 eV": 38, "1.5 eV": 41, "2 eV": 33, "3 eV": 19, "5 eV": 9.0}, "colour_CIELAB": {"L*": 82, "a*": 1, "b*": 3, "C*": 3}, "sunlight_absorbed_by_an_opaque_piece_percent": 39, "daylight_through_a_10_nm_film_percent": 15, "width_of_hyperbolic_range_eV": 0.0, "absorption_of_a_small_sphere_in_water_um2_per_um3": {"400 to 700 nm": 11, "700 to 1350 nm": 3.4}, "mean_interband_ε2_from_800_to_2500_nm": 42}, "ground_state": {"method": "r²SCAN", "program": "dft", "energy_above_hull_meV_per_atom": 46, "magnetic_order": "none"}, "notes_on_the_results": {"notes": ["The free electrons' plasma energy is 4.17 eV (5.5 along a, 3.3 along b and 3.3 along c). The plasmon is given for light polarised along a, where the crystal conducts best. That polarisation's ε₁ first rises through zero at 0.97 eV, but with an ε₂ of 34 that is too damped to count as a plasmon. The lowest zero that is sharp, or has little loss, is the plasmon at 14.83 eV.", "Up to 8 eV, the mean ε₂ of the transitions between bands has a local peak of 57 at 0.8 eV. For light polarised along a, the ε₂ of the transitions between bands is already over 1 at 0.3 eV, the lowest energy that is looked at, so no onset is given. A clear window, in which it stays under 1 just above the plasmon, is looked for only where the plasmon lies under 5 eV.", "At 633 nm, by axis, ε is −3.4 + 29i along a, 7.9 + 38i along b and −0.90 + 34i along c.", "The absorption of a small sphere of it in water has no strong, clear peak between 0.5 and 5 eV, but rises to 54 μm² per μm³ by 5 eV. The sphere's plasmon needs ε₁ near −3.5 and a small ε₂.", "From 5.33 eV to 6.47 eV, ε₁ is negative for one polarisation and positive for another, and that is the widest of several such stretches. But to count as hyperbolic it has to be larger in size than ε₂ in both, and no such range is 0.05 eV wide. Within that stretch it comes nearest at 5.96 eV, where ε is 0.73 + 7.3i along a, 0.60 + 7.6i along b and −0.82 + 8.0i along c.", "The remaining notes are on the crystal's structure and ground state.", "Another structure of this formula, one from Alexandria in space group P2/m, lies 14 meV per atom below the crystal."]}, "run_times": {"this_property": ["r²SCAN single point with independent-particle optics (6 atoms, 750 k-points, 97 bands, k·p interpolation between the k-points): 3.1 min on 4 vCPUs (Intel Xeon)."]}}